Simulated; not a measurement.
{"formula": "C18H16BrNO2", "space_group": "P-1", "property": "electric field gradients and quadrupole couplings", "method": {"name": "r²SCAN+rVV10", "program": "dft", "known_error": "In our tests on 74 crystals, 83 quadrupole couplings of various elements lay typically 10% from the measured ones, and within 25% four times in five, though small ones can be far off."}, "notes": ["The gradients are for atoms at rest. Vzz is the tensor's principal value of largest size. A coupling is the size of eQVzz/h, for the isotope's tabulated quadrupole moment Q (Stone, IAEA, INDC(NDS)-0833, 2021). A site's number counts its element's sites in the structure's order.", "Our tests had no ²H, and no ¹⁴N in a molecule. Where water or a CH₃, NH₃ or NH₄ group turns, a measured coupling is an average, and can be far smaller.", "The remaining notes are on the crystal's structure and ground state.", "In a crystal of molecules, the gap in r²SCAN+rVV10 was typically 35 to 45% narrower than by G₀W₀ in our tests."], "caution": "Some of these results are doubtful; see the notes after them.", "structure": {"cell": {"a": 4.597, "b": 11.519, "c": 15.169, "alpha": 67.42, "beta": 83.16, "gamma": 85.88}, "sites": [["C", "2i", 0.0174, 0.4146, 0.2291], ["C", "2i", 0.0191, 0.0339, 0.3434], ["C", "2i", 0.0494, 0.9824, 0.2002], ["C", "2i", 0.1572, 0.1117, 0.7507], ["C", "2i", 0.1386, 0.0573, 0.248], ["C", "2i", 0.1676, 0.0057, 0.1049], ["C", "2i", 0.1842, 0.0575, 0.6111], ["C", "2i", 0.2342, 0.5143, 0.7403], ["C", "2i", 0.2725, 0.1311, 0.6587], ["C", "2i", 0.2956, 0.6133, 0.324], ["C", "2i", 0.3385, 0.1537, 0.1976], ["C", "2i", 0.363, 0.4055, 0.8037], ["C", "2i", 0.3504, 0.5571, 0.6443], ["C", "2i", 0.3549, 0.7162, 0.9506], ["C", "2i", 0.3592, 0.1008, 0.0576], ["C", "2i", 0.4046, 0.6576, 0.228], ["C", "2i", 0.4176, 0.5044, 0.3886], ["C", "2i", 0.444, 0.1772, 0.1036], ["H", "2i", 0.0522, 0.5601, 0.9082], ["H", "2i", 0.0417, 0.6831, 0.7506], ["H", "2i", 0.0881, 0.0908, 0.3796], ["H", "2i", 0.1001, 0.9475, 0.0695], ["H", "2i", 0.1326, 0.5631, 0.0935], ["H", "2i", 0.1142, 0.6621, 0.3488], ["H", "2i", 0.207, 0.4136, 0.2665], ["H", "2i", 0.2262, 0.1677, 0.7876], ["H", "2i", 0.2804, 0.0731, 0.5387], ["H", "2i", 0.2812, 0.3681, 0.8791], ["H", "2i", 0.308, 0.4241, 0.1107], ["H", "2i", 0.3073, 0.7405, 0.1765], ["H", "2i", 0.3315, 0.4667, 0.4634], ["H", "2i", 0.4345, 0.2024, 0.6225], ["H", "2i", 0.413, 0.2094, 0.2338], ["H", "2i", 0.4454, 0.1205, 0.9839], ["O", "2i", 0.2078, 0.7152, 0.0259], ["O", "2i", 0.3521, 0.6295, 0.9177], ["N", "2i", 0.1059, 0.465, 0.1249], ["Br", "2i", 0.1877, 0.7054, 0.553]], "relaxed_in": "r²SCAN+rVV10", "starting_structure": "a measured one from the Crystallography Open Database"}, "values": {"sites": {"C1": {"Vzz_1e21_V_per_m2": 3.07, "asymmetry": 0.34}, "C2": {"Vzz_1e21_V_per_m2": 2.81, "asymmetry": 0.3}, "C3": {"Vzz_1e21_V_per_m2": 3.05, "asymmetry": 0.1}, "C4": {"Vzz_1e21_V_per_m2": 2.88, "asymmetry": 0.27}, "C5": {"Vzz_1e21_V_per_m2": 2.81, "asymmetry": 0.04}, "C6": {"Vzz_1e21_V_per_m2": 2.82, "asymmetry": 0.29}, "C7": {"Vzz_1e21_V_per_m2": 2.83, "asymmetry": 0.23}, "C8": {"Vzz_1e21_V_per_m2": 2.23, "asymmetry": 0.37}, "C9": {"Vzz_1e21_V_per_m2": 3.06, "asymmetry": 0.19}, "C10": {"Vzz_1e21_V_per_m2": 3.02, "asymmetry": 0.13}, "C11": {"Vzz_1e21_V_per_m2": 2.96, "asymmetry": 0.24}, "C12": {"Vzz_1e21_V_per_m2": 2.76, "asymmetry": 0.23}, "C13": {"Vzz_1e21_V_per_m2": -3.26, "asymmetry": 0.89}, "C14": {"Vzz_1e21_V_per_m2": 3.72, "asymmetry": 0.34}, "C15": {"Vzz_1e21_V_per_m2": 3.17, "asymmetry": 0.2}, "C16": {"Vzz_1e21_V_per_m2": 3.19, "asymmetry": 0.07}, "C17": {"Vzz_1e21_V_per_m2": 2.61, "asymmetry": 0.29}, "C18": {"Vzz_1e21_V_per_m2": 2.54, "asymmetry": 0.37}, "H1": {"Vzz_1e21_V_per_m2": 2.27, "asymmetry": 0.04, "isotope": "2H", "quadrupole_coupling_size_MHz": 0.157, "highest_NQR_line_MHz": 0.119}, "H2": {"Vzz_1e21_V_per_m2": 2.66, "asymmetry": 0.07, "isotope": "2H", "quadrupole_coupling_size_MHz": 0.184, "highest_NQR_line_MHz": 0.141}, "H3": {"Vzz_1e21_V_per_m2": 2.88, "asymmetry": 0.07, "isotope": "2H", "quadrupole_coupling_size_MHz": 0.199, "highest_NQR_line_MHz": 0.153}, "H4": {"Vzz_1e21_V_per_m2": 2.8, "asymmetry": 0.06, "isotope": "2H", "quadrupole_coupling_size_MHz": 0.193, "highest_NQR_line_MHz": 0.148}, "H5": {"Vzz_1e21_V_per_m2": 2.04, "asymmetry": 0.05, "isotope": "2H", "quadrupole_coupling_size_MHz": 0.141, "highest_NQR_line_MHz": 0.107}, "H6": {"Vzz_1e21_V_per_m2": 2.85, "asymmetry": 0.06, "isotope": "2H", "quadrupole_coupling_size_MHz": 0.197, "highest_NQR_line_MHz": 0.151}, "H7": {"Vzz_1e21_V_per_m2": 2.67, "asymmetry": 0.07, "isotope": "2H", "quadrupole_coupling_size_MHz": 0.184, "highest_NQR_line_MHz": 0.141}, "H8": {"Vzz_1e21_V_per_m2": 2.85, "asymmetry": 0.07, "isotope": "2H", "quadrupole_coupling_size_MHz": 0.197, "highest_NQR_line_MHz": 0.151}, "H9": {"Vzz_1e21_V_per_m2": 2.89, "asymmetry": 0.06, "isotope": "2H", "quadrupole_coupling_size_MHz": 0.2, "highest_NQR_line_MHz": 0.152}, "H10": {"Vzz_1e21_V_per_m2": 2.81, "asymmetry": 0.09, "isotope": "2H", "quadrupole_coupling_size_MHz": 0.194, "highest_NQR_line_MHz": 0.15}, "H11": {"Vzz_1e21_V_per_m2": 2.22, "asymmetry": 0.04, "isotope": "2H", "quadrupole_coupling_size_MHz": 0.153, "highest_NQR_line_MHz": 0.116}, "H12": {"Vzz_1e21_V_per_m2": 2.87, "asymmetry": 0.06, "isotope": "2H", "quadrupole_coupling_size_MHz": 0.198, "highest_NQR_line_MHz": 0.152}, "H13": {"Vzz_1e21_V_per_m2": 2.89, "asymmetry": 0.06, "isotope": "2H", "quadrupole_coupling_size_MHz": 0.199, "highest_NQR_line_MHz": 0.153}, "H14": {"Vzz_1e21_V_per_m2": 2.87, "asymmetry": 0.06, "isotope": "2H", "quadrupole_coupling_size_MHz": 0.199, "highest_NQR_line_MHz": 0.152}, "H15": {"Vzz_1e21_V_per_m2": 2.87, "asymmetry": 0.04, "isotope": "2H", "quadrupole_coupling_size_MHz": 0.199, "highest_NQR_line_MHz": 0.151}, "H16": {"Vzz_1e21_V_per_m2": 2.9, "asymmetry": 0.04, "isotope": "2H", "quadrupole_coupling_size_MHz": 0.2, "highest_NQR_line_MHz": 0.152}, "O1": {"Vzz_1e21_V_per_m2": -12.8, "asymmetry": 0.42, "isotope": "17O", "quadrupole_coupling_size_MHz": 7.94, "highest_NQR_line_MHz": 2.31}, "O2": {"Vzz_1e21_V_per_m2": -12.2, "asymmetry": 0.73, "isotope": "17O", "quadrupole_coupling_size_MHz": 7.53, "highest_NQR_line_MHz": 2.08}, "N": {"Vzz_1e21_V_per_m2": 3.39, "asymmetry": 0.08, "isotope": "14N", "quadrupole_coupling_size_MHz": 1.68, "highest_NQR_line_MHz": 1.29}, "Br": {"Vzz_1e21_V_per_m2": 72.8, "asymmetry": 0.12, "Vzz_axis": "towards a neighbouring C", "isotope": "79Br", "quadrupole_coupling_size_MHz": 543, "highest_NQR_line_MHz": 272}}}, "ground_state": {"method": "r²SCAN+rVV10", "program": "dft", "energy_above_hull_meV_per_atom": 184, "magnetic_order": "none"}, "notes_on_the_results": {"notes": ["By Löwdin's projections, Br's p orbital along the axis of Vzz holds 1.21 electrons, and the two across it 1.94 each on average. These counts move charge from anions to cations, so they compare only between sites with like neighbours, and to about 0.03 electron. In our tests such counts followed large changes of a gradient, but not always those of about 10%.", "Where the asymmetry is near 1, Vzz's sign and axis say little."]}, "run_times": {"this_property": ["r²SCAN+rVV10 single point with electric field gradients (76 atoms, 60 k-points): 41 s on 16 vCPUs (Intel Xeon).", "r²SCAN+rVV10 single point (76 atoms, 60 k-points): 77 s on 16 vCPUs (Intel Xeon).", "Together these used 31 vCPU-minutes."]}}